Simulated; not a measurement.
{"formula": "Sr8As2P3", "space_group": "Cmmm", "property": "magnetic ground state among collinear orders", "method": {"name": "r²SCAN+rVV10", "program": "dft", "known_error": "On metals with no moment on V to Ni or in an f shell in our tests, it told rightly whether a magnet has a net moment or is an antiferromagnet in 4 of 7, gave moments to 7 of 18 that have no magnetic order, and made weak magnets' moments several times too large. Its competing phases and elements may have used any of our builds. Put on one zero, their energies agreed within 0.13 meV per atom in nine of ten, but about one magnetic run in fifty ended in another state."}, "notes": ["The polarisation is averaged over about 0.1 eV."], "caution": "Some of these results are doubtful; see the notes after them.", "values": {"magnetic_order": "ferromagnetic", "kind_of_order_is_decided_in_this_method": false, "net_moment_μB_per_formula_unit": 0.79, "magnetisation_T": 0.022, "spin_polarisation_at_fermi_level_percent": 36, "list_of_orders": [{"order": "parallel spins", "energy_meV_per_magnetic_atom": 0}, {"order": "no moments", "energy_meV_per_magnetic_atom": 3.6}]}, "structure": {"cell": {"a": 10.567, "b": 14.907, "c": 5.207}, "sites": [["Sr", "4i", 0, 0.1255, 0], ["Sr", "4i", 0, 0.3875, 0], ["Sr", "8q", 0.2344, 0.3803, 0.5], ["As", "4j", 0, 0.237, 0.5], ["P", "2c", 0.5, 0, 0.5], ["P", "4g", 0.2256, 0, 0]], "relaxed_in": "r²SCAN+rVV10", "starting_structure": "a calculated one from the Alexandria database"}, "ground_state": {"method": "r²SCAN+rVV10", "program": "dft", "energy_above_hull_meV_per_atom": 77}, "notes_on_the_results": {"notes": ["By their coarse meshes of k-points, the list's energies can be several meV off.", "The magnetic order is undecided, since no order with opposed spins was tried. The values are for parallel spins. The moment lies between the atoms. DFT often gives a metal weak moments that the real one lacks, so this one's may not be real.", "This is the lowest state found from two collinear starts. The list's distances and energies, per Sr, are from rougher runs with fewer k-points, on the structure relaxed from parallel spins. With the full k-points, and relaxed only where that promised a gain, the best other state lies 2.7 meV per Sr higher. Most of the moment lies outside the spheres of the atoms that count as magnetic, so these energies aren't couplings between those atoms' spins.", "It isn't a half-metal: the minority spin has a gap of 0.84 eV, but the Fermi level lies 0.24 eV above it."]}}